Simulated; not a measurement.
{"formula": "Y4SeS3", "space_group": "Pm-3m", "property": "band gap", "method": {"name": "HSE06, without phonons or spin–orbit coupling", "program": "dft", "known_error": "In our tests HSE06 closed several narrow gaps, of up to 0.3 eV, and an optical one of 0.75 eV. A zero can also be false where the real crystal has a lower symmetry."}, "notes": ["The calculation keeps the crystal's symmetry, so it could miss a gap that needs orbitals or charges to order, or atoms to pair."], "structure": {"cell": {"a": 5.589}, "sites": [["Y", "1a", 0, 0, 0], ["Y", "3c", 0, 0.5, 0.5], ["Se", "1b", 0.5, 0.5, 0.5], ["S", "3d", 0.5, 0, 0]], "relaxed_in": "r²SCAN", "starting_structure": "a calculated one from the Alexandria database"}, "values": {"band_gap_eV": 0.0}, "ground_state": {"method": "r²SCAN", "program": "dft", "energy_above_hull_meV_per_atom": 31, "band_gap_eV": 0.0, "magnetic_order": "none"}, "notes_on_the_results": {"notes": ["The remaining notes are on the crystal's structure and ground state.", "The crystal lies 31 meV per atom above another structure of this formula, one from Alexandria in space group P6_3/mmc."]}, "run_times": {"this_property": ["HSE06 single point with band energies (8 atoms, 5×5×5 k-mesh, bands at 4 k-points): 19 s on 16 vCPUs (AMD EPYC)."]}}